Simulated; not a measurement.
{"formula": "BaMgZnO3", "space_group": "Cmcm", "property": "orbital make-up of the electronic states", "method": {"name": "r²SCAN, with Löwdin's projections of the states", "program": "our DFT code", "known_error": "In our tests on 61 crystals, our DFT code and VASP agreed within 0.05 eV on a centre and 1 point on a share nine times in ten, but another choice of orbitals often changes a share by 10 to 60% of itself, and typically moves a centre by 0.1 eV, or by 0.3 for an early metal's d and 0.7 for a metal's p."}, "notes": ["Our DFT code projects the states on free atoms' orbitals, made orthogonal by Löwdin's method, and our own script averages over energy, so counts and shares are approximate.", "A shell's centre is the mean energy of the middle 80% of its filled states, over all its element's atoms, and its marks are the means around their 10% and 90% points. Its count includes its share of the bonds, so a formally empty shell has one too.", "What a shell has below the lowest energy that is counted, as in the 2s bands of N, O and F, is left out, so its count can be short.", "In our tests against measurement (in arXiv:1505.05245 and arXiv:2007.11150), r²SCAN put the d states of Zn and Cd 1.6 to 3.2 eV too high.", "Energies are from the valence-band top, and states are counted down to −12 eV, or −17 for Ba 5p and Zn 3d. A shell may have gaps between its marks, so its centre is a mean and needn't be a level. Weight in a distant band can pull a mark far out, and the centre too.", "The shares of the highest filled and the lowest empty state are means over any states that are degenerate with them. Those within 0.3 eV can differ, since a flatter band nearby can outweigh that state.", "The empty d shell of Ba is projected on for the shares, and not for the counts.", "The d shell of Ba is wide enough to take in part of the neighbours' states, so its weight in the filled states can be too high.", "These states are calculated without spin–orbit coupling, which would split Ba 5p.", "The remaining notes are on the crystal's structure and ground state.", "The gap in r²SCAN is typically 20 to 30% too narrow, by our tests."], "caution": "Some of these results are doubtful; see the notes after them.", "values": {"filled_shells": {"Ba 5p": {"electrons_per_atom": 5.9, "centre_eV": -12.08, "lower_mark_eV": -12.4, "upper_mark_eV": -11.5}, "Zn 3d": {"electrons_per_atom": 9.9, "centre_eV": -5.03, "lower_mark_eV": -5.6, "upper_mark_eV": -2.6}, "O 2p": {"electrons_per_atom": 5.4, "centre_eV": -2.42, "lower_mark_eV": -5.1, "upper_mark_eV": -0.9}}, "shares_within_0.3_eV_of_the_valence_band_top_percent": {"O 2p": 85, "Zn 3d": 13, "Ba 5d": 1, "the rest": 2}, "shares_within_0.3_eV_of_the_conduction_band_bottom_percent": {"Ba 5d": 44, "O 2p": 4, "the rest": 52}, "shares_of_the_highest_filled_state_percent": {"O 2p": 86, "Zn 3d": 13, "the rest": 1}, "shares_of_the_lowest_empty_state_percent": {"Ba 5d": 16, "O 2p": 2, "the rest": 82}}, "structure": {"cell": {"a": 5.556, "b": 10.366, "c": 5.567}, "sites": [["Ba", "4c", 0, 0.2387, 0.25], ["Mg", "4c", 0, 0.555, 0.25], ["Zn", "4c", 0, 0.9366, 0.25], ["O", "4c", 0, 0.7462, 0.25], ["O", "8e", 0.2512, 0, 0]], "relaxed_in": "r²SCAN", "starting_structure": "a calculated one from the Alexandria database"}, "ground_state": {"method": "r²SCAN", "program": "our DFT code", "energy_above_hull_meV_per_atom": 80, "magnetic_order": "none"}, "notes_on_the_results": {"notes": ["The highest energy at which Ba 5p holds most of the states is −11.64 eV, and the next band begins 5.55 eV above that.", "The rest of the states lies in shells that aren't named, such as most elements' outer s, or in no orbital, as between the atoms. At the conduction-band bottom it is so large that the named shells are a poor description. Most metals' empty p shells aren't projected on, so their neighbours' counts and shares take in part of that weight."]}, "run_times": {"this_property": ["Our DFT code, r²SCAN single point with density of states, 2 runs (12 atoms, 5×5×5 k-mesh, 1,440-point k-mesh for the density of states): 16 to 19 s each on 16 vCPUs (AMD EPYC).", "Of these, the runs added for the analysis of the shells (methods run: r²SCAN) used 4.3 vCPU-minutes.", "Of these, the runs added for the analysis of the band edges (methods run: r²SCAN) used 5.1 vCPU-minutes.", "A calculation may also rest on runs that weren't added for it."]}}